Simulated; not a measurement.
{"formula": "HoNiB4", "space_group": "I4/mmm", "property": "electric field gradients and quadrupole couplings", "method": {"name": "r²SCAN", "program": "our DFT code", "known_error": "In our tests on 74 crystals, 83 quadrupole couplings of various elements lay typically 10% from the measured ones, and within 25% four times in five, though small ones can be far off."}, "notes": ["The gradients are for atoms at rest. Vzz is the tensor's principal value of largest size. A coupling is the size of eQVzz/h, for the isotope's tabulated quadrupole moment Q (Stone, IAEA, INDC(NDS)-0833, 2021). A site's number counts its element's sites in the structure's order.", "The gradient at Ni is less sure than the known error says. In our repeats of gradients over 0.3 × 10²¹ V/m² that passed our other checks, our DFT code's and VASP's sizes differed by over a quarter at 17 of 48 sites of Ni and 12 of 44 of Ir, against 4% of all others.", "In our tests on five metals of lanthanides with 4f in the core, each relaxed in both codes, our DFT code's and VASP's gradients at atoms other than the lanthanide and Pt differed by up to a quarter, and small ones and their asymmetries by more.", "Any hyperfine field from the 4f moments of Ho is left out.", "The remaining notes are on the crystal's structure and ground state.", "Ho is calculated as trivalent, with its 4f electrons held in the core, so their moment and levels are left out. Its PAW file is pslibrary's, regenerated with an added f projector that was set by agreement with VASP."], "caution": "Some of these results are doubtful; see the notes after them.", "structure": {"cell": {"a": 7.482, "c": 8.476}, "sites": [["Ho", "4d", 0, 0.5, 0.25], ["Ho", "4e", 0, 0, 0.2961], ["Ni", "8i", 0.2276, 0, 0], ["B", "16l", 0.2238, 0.3883, 0], ["B", "16m", 0.2327, 0.2327, 0.1526]], "relaxed_in": "r²SCAN", "starting_structure": "a calculated one from the Materials Project"}, "values": {"sites": {"Ho1": {"Vzz_1e21_V_per_m2": null}, "Ho2": {"Vzz_1e21_V_per_m2": null}, "Ni": {"Vzz_1e21_V_per_m2": -3.45, "asymmetry": 0.76, "isotope": "61Ni", "quadrupole_coupling_size_MHz": 13.5, "highest_NQR_line_MHz": 7.39}, "B1": {"Vzz_1e21_V_per_m2": -0.85, "asymmetry": 0.53, "Vzz_axis": "at right angles to c (towards a neighbouring B)", "isotope": "11B", "quadrupole_coupling_size_MHz": 0.835, "highest_NQR_line_MHz": 0.436}, "B2": {"Vzz_1e21_V_per_m2": -1.02, "asymmetry": 0.41, "Vzz_axis": "at 20° to its shortest bond (to B)", "isotope": "11B", "quadrupole_coupling_size_MHz": 0.997, "highest_NQR_line_MHz": 0.512}}}, "ground_state": {"method": "r²SCAN", "program": "our DFT code", "energy_above_hull_meV_per_atom": 0, "magnetic_order_without_4f_moments": "none"}, "notes_on_the_results": {"notes": ["In 10²¹ V/m², Vzz comes out as −0.05 (asymmetry 0.00) at Ho1 and −7.84 (asymmetry 0.00) at Ho2. That isn't given as a value, since the 4f electrons are frozen as a round shell, which leaves out their own gradient.", "By Löwdin's projections, B1's p orbital along the axis of Vzz holds 0.91 electrons, and the two across it 0.84 each on average; B2's p orbital along the axis of Vzz holds 0.89 electrons, and the two across it 0.88 each on average. These counts move charge from anions to cations, so they compare only between sites with like neighbours, and to about 0.03 electron. In our tests an imbalance of under 0.2 electron followed the gradient poorly.", "At Ni, a coarser mesh of k-points may change the gradient by up to a quarter, or by 0.04 × 10²¹ V/m² where it is small."]}, "run_times": {"this_property": ["Our DFT code, r²SCAN single point with electric field gradients, 2 runs (24 atoms): 10 s (384 k-points) and 16 s (864 k-points) on 16 vCPUs (AMD EPYC).", "Our DFT code, r²SCAN single point (24 atoms, 384 k-points): 13 s on 16 vCPUs (AMD EPYC).", "Together these used 10 vCPU-minutes."]}}